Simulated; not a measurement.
{"formula": "RbO2H2F", "space_group": "P-42_1m", "property": "elastic stiffness", "method": {"name": "r²SCAN, from the stresses under strains of about 1% with the atoms relaxed, at 0 K", "program": "dft", "known_error": "In our tests of r²SCAN on semiconductors and insulators without moments, the bulk modulus was typically 6% from the measured one (167 crystals), and the shear modulus 4%, mostly too high (57)."}, "notes": ["The constants are the independent ones, in Voigt's notation, with x along a and y in the plane of a and b.", "The first three moduli are a polycrystal's, as Hill's means of Reuss's and Voigt's bounds, and they give the sound speeds and the Debye temperature. The hydrostatic bulk modulus is a single crystal's, in the limit of zero pressure. The minimum conductivity is Cahill's estimate of what vibrations alone would carry in the same solid fully disordered, at high temperature, and isn't the crystal's.", "An elastically stable crystal can still have unstable vibrations.", "The remaining notes are on the crystal's structure and ground state.", "The gap in r²SCAN is typically 20 to 30% too narrow, by our tests."], "values": {"bulk_modulus_GPa": 24.0, "shear_modulus_GPa": 9.1, "young_modulus_GPa": 24.3, "poisson_ratio": 0.33, "elastically_stable": true, "elastic_constants_GPa": {"C11": 36.4, "C12": 24.3, "C13": 15.6, "C33": 34.4, "C44": 8.6, "C66": 12.7}, "density_g_per_cm3": 2.91, "hydrostatic_bulk_modulus_GPa": 23.9, "bulk_modulus_bounds_GPa": [23.9, 24.2], "shear_modulus_bounds_GPa": [8.8, 9.4], "universal_anisotropy_index": 0.38, "bulk_over_shear_modulus": 2.64, "young_moduli_along_x_y_z_GPa": [19.2, 19.2, 26.4], "linear_compressibilities_along_x_y_z_per_TPa": [11.7, 11.7, 18.4], "longitudinal_sound_speed_km_per_s": 3.53, "transverse_sound_speed_km_per_s": 1.77, "mean_sound_speed_km_per_s": 1.98, "debye_temperature_K": 250, "minimum_lattice_thermal_conductivity_W_per_m_K": 0.7}, "structure": {"cell": {"a": 12.062, "c": 4.346}, "sites": [["Rb", "2a", 0, 0, 0], ["Rb", "2c", 0, 0.5, 0.2679], ["Rb", "4e", 0.2355, 0.7355, 0.2547], ["O", "8f", 0.0022, 0.2122, 0.3599], ["O", "8f", 0.0083, 0.2179, 0.6937], ["H", "8f", 0.038, 0.7147, 0.7361], ["H", "8f", 0.0682, 0.2585, 0.3007], ["F", "4e", 0.1124, 0.6124, 0.7782], ["F", "4e", 0.3344, 0.8344, 0.7615]], "relaxed_in": "r²SCAN", "starting_structure": "a measured one from the Crystallography Open Database"}, "ground_state": {"method": "r²SCAN", "program": "dft", "energy_above_hull_meV_per_atom": 146, "magnetic_order": "none"}, "run_times": {"this_property": ["r²SCAN relaxation in a fixed cell for the elastic constants, 5 runs (48 atoms, 32 k-points): from 22 s (4 steps) to 39 s (5 steps) on 16 vCPUs (AMD EPYC), summing to 2.8 min."]}}